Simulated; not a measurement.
{"formula": "Cu3(AsO4)2", "space_group": "P-1", "property": "refractive index and optical absorption", "method": {"name": "r²SCAN by independent particles, moved to HSE06's gap, without excitons, local fields, phonons or spin–orbit coupling", "program": "dft", "known_error": "We have no test on magnets, and in our tests on 54 other crystals with direct gaps over 1.2 eV, it missed the refractive index measured below the gap by 3% on average."}, "notes": ["The onsets share the error of HSE06's gap. In our tests on nine magnetic oxides of copper, HSE06's gap was always wider than the measured one, by 1.4 eV on average.", "The remaining notes are on the crystal's structure and ground state.", "r²SCAN can choose the wrong magnetic order, or give one to a crystal that really has none."], "caution": "Some of these results are doubtful; see the notes after them.", "values": {"refractive_index_at_long_wavelengths": 1.91, "electronic_permittivity": 3.64, "refractive_index_at_589_nm": 1.96, "refractive_index_at_589_nm_by_polarisation": {"at 48° from a": 1.85, "at 34° from c": 1.93, "at 43° from a": 2.08}, "birefringence_at_long_wavelengths": 0.191, "birefringence_at_589_nm": 0.227, "abbe_number": 24, "onset_of_direct_absorption_at_1_per_μm_eV": 4.0, "onset_above_band_gap_eV": 0.04, "onset_of_direct_absorption_at_10_per_μm_eV": 4.07, "direct_absorption_at_589_nm_per_μm": 0, "efficiency_of_an_ideal_solar_cell_0.5_μm_thick_by_direct_absorption_percent": 0.0}, "measured": ["Measured on Cu3(AsO4)2 (lammerite, P21/c): refractive index 1.9 (at 589 nm)."], "structure": {"cell": {"a": 5.039, "b": 5.499, "c": 6.345, "alpha": 71.34, "beta": 86.72, "gamma": 68.28}, "sites": [["Cu", "1a", 0, 0, 0], ["Cu", "2i", 0.2623, 0.1998, 0.3286], ["As", "2i", 0.3616, 0.346, 0.7824], ["O", "2i", 0.1424, 0.6636, 0.6394], ["O", "2i", 0.2159, 0.2126, 0.0234], ["O", "2i", 0.315, 0.6551, 0.1609], ["O", "2i", 0.3791, 0.1234, 0.6376]], "relaxed_in": "r²SCAN", "starting_structure": "a calculated one from the Materials Project"}, "ground_state": {"method": "r²SCAN", "program": "dft", "energy_above_hull_meV_per_atom": 0, "magnetic_order": "antiferromagnetic"}, "notes_on_the_results": {"notes": ["Every transition is moved up by 2.50 eV, which makes the least direct gap 4.00 eV, as in HSE06. The band gap in HSE06 is 3.96 eV, and without phonons nothing is absorbed between the two.", "The transition across r²SCAN's least direct gap is forbidden or nearly so: its Kane energy 2|p|²/m is under 0.01 eV. No transition at that point up to 3.0 eV higher has a mean Kane energy of 1 eV. But absorption is strong just above that gap, so the transition across the least direct gap doesn't describe the edge.", "Some polarisation reaches 1 per μm at 4.00 eV, and at 4.23 eV all of them do, a spread of 0.23 eV.", "Up to 11 eV, the mean ε₂, smoothed, has peaks of 3.6 at 4.6 eV and 2.4 at 8.3 eV.", "The shift exceeds the gap that it corrects, so the strength of the absorption near the edge is uncertain. Where that absorption is strong, the index is uncertain too, even at long wavelengths. In a magnet one shift for all transitions is crude, and those within an ion's own shell, which colour many such crystals, are missing. Local fields, which are strong in a molecule or a molecular ion, would lower the index most along its bonds, and can halve the birefringence.", "The remaining notes are on the crystal's structure and ground state.", "Without a U, the gap in r²SCAN of a compound with moments on an open d shell can be several times too narrow."]}, "run_times": {"this_property": ["HSE06 single point with band energies (26 atoms, 24 k-points, bands at 2 k-points, spin-polarised): 6.7 min on 16 vCPUs (AMD EPYC).", "r²SCAN single point with independent-particle optics, 2 runs (26 atoms, 140 k-points, spin-polarised): 82 s (1 k-point for the optics, 33 empty bands) and 21 min (71 empty bands) on 16 vCPUs (AMD EPYC).", "Together these used 7.8 vCPU-hours."]}}